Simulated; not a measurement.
{"formula": "W2O3(PO4)2", "space_group": "Pnma", "property": "point defect", "of": {"defect": "C on O's site", "site": ["O", "4c", 0.3278, 0.25, 0.5176]}, "method": {"name": "HSE06 supercell at one k-point, with the atoms held where r²SCAN left them after a search in PBEsol, and corrected for its size", "program": "VASP 6.6.1, with our DFT code for the band gap and the permittivities, and pydefect 0.10.1 for the correction", "known_error": "Only two deep acceptors' levels were checked, which were 0.06 and 0.13 eV deeper than measured."}, "notes": ["Only the nearest neighbours are listed, so longer bonds may be left out.", "In such a compound of W, HSE06's gap may be too wide as well as too narrow, and the levels' depths err with it.", "The remaining notes are on the crystal's structure and ground state.", "The gap in r²SCAN is typically 20 to 30% too narrow, by our tests."], "caution": "Some of these results are doubtful; see the notes after them.", "values": {"host_band_gap_eV": 3.96, "stable_charges": [2, 1, 0], "transition_levels": [{"charges": "+2/+1", "above_valence_band_eV": 2.56, "below_conduction_band_eV": 1.39}, {"charges": "+1/0", "above_valence_band_eV": 2.98, "below_conduction_band_eV": 0.98}]}, "structure": {"cell": {"a": 15.841, "b": 6.256, "c": 8.019}, "sites": [["W", "4c", 0.0606, 0.25, 0.2356], ["W", "4c", 0.1975, 0.25, 0.597], ["P", "4c", 0.2449, 0.25, 0.003], ["P", "4c", 0.4153, 0.25, 0.5915], ["O", "4c", 0.1043, 0.25, 0.6985], ["O", "4c", 0.1525, 0.25, 0.0399], ["O", "4c", 0.157, 0.25, 0.376], ["O", "4c", 0.2617, 0.25, 0.8148], ["O", "4c", 0.3278, 0.25, 0.5176], ["O", "4c", 0.4813, 0.25, 0.453], ["O", "4c", 0.4881, 0.25, 0.1097], ["O", "8d", 0.0683, 0.5556, 0.206], ["O", "8d", 0.2095, 0.556, 0.5818]], "relaxed_in": "r²SCAN", "starting_structure": "a calculated one from the Materials Project"}, "ground_state": {"method": "r²SCAN", "program": "our DFT code", "energy_above_hull_meV_per_atom": 0, "magnetic_order": "none"}, "notes_on_the_results": {"notes": ["Charges from +2 to −2 were calculated, in a supercell of 120 atoms whose images lie 10.2 Å apart. There, at one mean-value k-point, away from Γ, VASP relaxed 22 defect structures with PBEsol, and then, with r²SCAN, the best at each charge that the defect held. A relaxation stops, often at its first step in the second functional, once it is predicted to gain under 4 meV more in the first or 8 meV in the second, and that gain is counted. One that runs out of steps may have up to 50 meV left. The size correction (after Kumagai and Oba) uses a static permittivity of 11.0 to 12.2 by axis. Of three sites it is on the one that is lowest at a charge of −2, by 0.10 and 0.25 eV in PBEsol. Its other charges were started only there, and on another site its levels may differ. Of the nine sites that O has, only three were calculated.", "VASP then ran HSE06 on five of the defect's structures and on the perfect cell, with the atoms held. Those are the states that were stable in r²SCAN or might become so, and the hybrid hasn't tested any other charge. The valence-band top is the perfect cell's highest level, moved by r²SCAN's step from its k-point to the true top, and the gap of 4.0 eV is HSE06's by our DFT code. These values leave out spin–orbit coupling, which hardly changes the ground state's gap.", "As the Fermi level rises through the gap, the defect's charge goes from +2 to +1, then 0. (+2/+1) lies 2.56 eV above the valence-band top and 1.39 eV below the conduction-band bottom. (+1/0) lies 2.98 eV above the valence-band top and 0.98 eV below the conduction-band bottom. No negative state was found to be stable in the gap.", "Counting from the valence-band top, the study from r²SCAN's energies, in the same gap, has (+2/+1) at 2.53 eV; (+1/0) at 3.09 eV.", "At a charge of 0, it has 1 O at 1.40 Å and 1 W at 1.96 Å, where O had 1 P at 1.51 Å and 1 W at 2.16 Å (of which 1 P is now 1.84 Å away), and lies 1.4 Å off the site, and one O atom has moved 0.8 Å off its site. At a charge of +1, with one unpaired electron and 46% of the atoms' spin on one C, it has 1 O at 1.35 Å and 1 W at 2.09 Å, where O had 1 P at 1.51 Å and 1 W at 2.16 Å (of which 1 P is now 1.87 Å away), and lies 1.4 Å off the site, and one O atom has moved 0.8 Å off its site. At a charge of +2, it has 1 O at 1.27 Å and 1 W at 2.24 Å, where O had 1 P at 1.51 Å and 1 W at 2.16 Å (of which 1 P is now 1.95 Å away), and lies 1.5 Å off the site, and one O atom has moved 0.9 Å off its site.", "At a charge of +2, HSE06 leaves a force of 0.8 eV/Å, net of any in the perfect cell, on an atom, so that state might gain up to some tenths of an eV by relaxing."]}, "run_times": {"this_property": ["Our DFT code, r²SCAN single point (60 atoms, 12 k-points): 30 s on 4 vCPUs (AMD EPYC).", "Our DFT code, HSE06 single point with band energies (60 atoms, 8 k-points, bands at 2 k-points): 3.2 min on 32 vCPUs (AMD EPYC).", "Our DFT code, r²SCAN single point with band energies (60 atoms, 30 k-points, bands at 4 k-points): 20 s on 16 vCPUs (AMD EPYC).", "Our DFT code, r²SCAN DFPT Γ-point phonons, permittivity and Born charges with their ground state (60 atoms, 12 k-points, further k-points of its own for the field's response): 6.3 min on 16 vCPUs (AMD EPYC).", "pydefect, finite-size charge corrections, 25 runs: 2 to 3 s each on 4 vCPUs, summing to 61 s.", "Its runs, timed or not, include those on the perfect crystal, and the semilocal search for the defect's structures."]}}